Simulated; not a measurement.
{"formula": "Y2Ni3", "space_group": "Fdd2", "property": "orbital make-up of the electronic states", "method": {"name": "r²SCAN, with Löwdin's projections of the states", "program": "our DFT code", "known_error": "In our tests on 61 crystals, our DFT code and VASP agreed within 0.05 eV on a centre and 1 point on a share nine times in ten, but another choice of orbitals often changes a share by 10 to 60% of itself, and typically moves a centre by 0.1 eV, or by 0.3 for an early metal's d and 0.7 for a metal's p."}, "notes": ["Our DFT code projects the states on free atoms' orbitals, made orthogonal by Löwdin's method, and our own script averages over energy, so counts and shares are approximate.", "A shell's centre is the mean energy of the middle 80% of its filled states, over all its element's atoms, and its marks are the means around their 10% and 90% points. Its count includes its share of the bonds, so a formally empty shell has one too.", "Energies are from the Fermi level, and states are counted down to −12 eV, or −17 for Y 4d. A shell may have gaps between its marks, so its centre is a mean and needn't be a level. Weight in a distant band can pull a mark far out, and the centre too.", "Densities of states are of both spins, and are converged to about 5%, except beside narrow peaks and in dips. Those at the Fermi level are averaged over about 0.1 eV, so beside a steep edge they take in its tail.", "The rest of the states lies in shells that aren't named, such as most elements' outer s, or in no orbital, as between the atoms. Most metals' empty p shells aren't projected on, so their neighbours' counts and shares take in part of that weight.", "The d shell of Y is wide enough to take in part of the neighbours' states, so its weight in the filled states and at the Fermi level can be too high."], "values": {"filled_shells": {"Y 4d": {"electrons_per_atom": 2.2, "centre_eV": -2.34, "lower_mark_eV": -4.1, "upper_mark_eV": -0.5}, "Ni 3d": {"electrons_per_atom": 8.9, "centre_eV": -1.96, "lower_mark_eV": -3.1, "upper_mark_eV": -0.8}}, "states_at_the_fermi_level_per_eV_per_atom": 0.65, "mean_states_per_eV_per_atom_in_ranges_from_the_fermi_level": {"−1.5 to 0 eV": 1.43, "−0.3 to 0 eV": 0.68, "0 to 0.3 eV": 0.85, "0 to 1.5 eV": 0.84}, "shares_at_the_fermi_level_percent": {"Ni 3d": 42, "Y 4d": 39, "the rest": 19}, "states_at_the_fermi_level_per_eV_per_atom_of_its_element": {"Y 4d": 0.63, "Ni 3d": 0.46}}, "structure": {"cell": {"a": 8.835, "b": 15.032, "c": 5.227}, "sites": [["Y", "16b", 0.0794, 0.2018, 0], ["Ni", "8a", 0, 0, 0.2442], ["Ni", "16b", 0.0756, 0.1262, 0.4953]], "relaxed_in": "r²SCAN", "starting_structure": "a calculated one from the Alexandria database"}, "ground_state": {"method": "r²SCAN", "program": "our DFT code", "energy_above_hull_meV_per_atom": 32, "magnetic_order": "none"}, "notes_on_the_results": {"notes": ["Within 1.5 eV of the Fermi level the density of states, per eV and atom and averaged over about 0.1 eV, is highest (2.80) at −1.30 eV. Within 1.5 eV of the Fermi level it is lowest (0.64) at −0.05 eV.", "The remaining notes are on the crystal's structure and ground state.", "Another structure of this formula, one built by analogy with a form of La₂Ni₃, in space group Cmce, lies 19 meV per atom below the crystal."]}, "run_times": {"this_property": ["Our DFT code, r²SCAN single point with density of states (10 atoms, 8×8×8 k-mesh, 15×15×15 k-mesh for the density of states): 2.4 min on 16 vCPUs (Intel Xeon)."]}}